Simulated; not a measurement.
{"formula": "Ca2Ru3RhSi4", "space_group": "P-4m2", "property": "optical response and colour of a metal", "method": {"name": "r²SCAN", "program": "dft", "known_error": "In our tests on 21 metals, its reflectance near 633 nm missed the measured one by 4 percentage points in the median, but by 19 to 28 in copper, TiN and AuAl₂, and in an earlier test by 38 in VN."}, "notes": ["The spectrum is that of independent particles, without local fields or spin–orbit coupling. The free electrons' damping isn't calculated, but taken as 0.1 eV. The transitions between bands are smeared by 0.1 eV, and their lifetimes, which would smooth peaks and dips, are left out.", "A reflectance is a flat surface's at normal incidence, and the colour is that of its mirror reflection in daylight. They and ε are means over polarisations. The film is free-standing and has that mean ε, and the sunlight is AM1.5G. The sphere is far smaller than the wavelength, and a value for a range is a mean over photon energy.", "The lowest plasmon is taken as the first energy at which ε₁ rises through zero with an ε₂ under 2, or under 5 if that zero is sharp. The strongest peak of energy loss can lie far higher. Over 8 eV ε₁ often grazes zero, so the plasmon can be many eV wide, and another zero could have counted. Its energy hasn't been tested against measurement."], "structure": {"cell": {"a": 4.165, "c": 9.682}, "sites": [["Ca", "2g", 0, 0.5, 0.2481], ["Ru", "1a", 0, 0, 0], ["Ru", "1b", 0.5, 0.5, 0], ["Ru", "1c", 0.5, 0.5, 0.5], ["Rh", "1d", 0, 0, 0.5], ["Si", "2g", 0, 0.5, 0.6176], ["Si", "2g", 0, 0.5, 0.8858]], "relaxed_in": "r²SCAN", "starting_structure": "a guess, made by putting other elements into another crystal's structure, and relaxing or resizing it with learned potentials"}, "values": {"unscreened_plasma_energy_of_free_electrons_eV": 3.17, "least_unscreened_plasma_energy_over_polarisations_eV": 3.02, "polarisation_of_plasmon_and_onset": "none, as they are those of the mean ε", "lowest_plasmon_eV": 18.29, "interband_onset_eV": null, "reflectance_percent": {"450 nm": 43, "550 nm": 48, "633 nm": 47, "650 nm": 48}, "permittivity_at_633_nm": {"ε1": 2.2, "ε2": 16}, "interband_ε2": {"0.5 eV": 33, "0.75 eV": 25, "1 eV": 25, "1.25 eV": 26, "1.5 eV": 20, "2 eV": 15, "3 eV": 10, "5 eV": 6.3}, "colour_CIELAB": {"L*": 74, "a*": -2, "b*": 4, "C*": 5}, "sunlight_absorbed_by_an_opaque_piece_percent": 49, "daylight_through_a_10_nm_film_percent": 29, "width_of_hyperbolic_range_eV": 0.0, "absorption_of_a_small_sphere_in_water_um2_per_um3": {"400 to 700 nm": 18, "700 to 1350 nm": 6.0}, "mean_interband_ε2_from_800_to_2500_nm": 25}, "ground_state": {"method": "r²SCAN", "program": "dft", "energy_above_hull_meV_per_atom": 3, "magnetic_order": "none"}, "notes_on_the_results": {"notes": ["The free electrons' plasma energy is 3.17 eV (3.2 across c and 3.0 along c). The mean ε₁ first rises through zero at 0.70 eV, but with an ε₂ of 27 that is too damped to count as a plasmon. The lowest zero that is sharp, or has little loss, is the plasmon at 18.29 eV.", "The mean ε₂ of the transitions between bands is already over 1 at 0.3 eV, the lowest energy that is looked at, so no onset is given. A clear window, in which it stays under 1 just above the plasmon, is looked for only where the plasmon lies under 5 eV.", "At 633 nm, depending on the polarisation, it reflects 49% across c and 44% along c, a contrast of 5 points.", "The absorption of a small sphere of it in water has no strong, clear peak between 0.5 and 5 eV, but rises to 57 μm² per μm³ by 5 eV. The sphere's plasmon needs ε₁ near −3.5 and a small ε₂.", "From 1.20 eV to 1.85 eV, ε₁ is negative for one polarisation and positive for another, and that is the widest of several such stretches. But to count as hyperbolic it has to be larger in size than ε₂ in both, and no such range is 0.05 eV wide. Within that stretch it comes nearest at 1.48 eV, where ε is 5.3 + 21i across c and −7.3 + 20i along c."]}, "run_times": {"this_property": ["r²SCAN single point with independent-particle optics (10 atoms, 384 k-points, 192-point k-mesh for the optics, 134 bands, k·p interpolation between the k-points): 82 s on 4 vCPUs (AMD EPYC)."]}}